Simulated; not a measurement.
{"title": "AsH₂* + H* → AsH* + H₂(g), at two bonded surface atoms (Ge–AsH₂ and Ge–H) on otherwise H-covered Ge(110)", "sort": "elimination from an adsorbed fragment", "process": "epitaxy on Ge from the vapour, or its doping, pretreatment or contamination", "equation": "AsH₂* + H* → AsH* + H₂(g)", "surface": "H-covered Ge(110): unreconstructed. Each dangling bond bears H, except at the reacting site. The site is two bonded surface atoms (Ge and Ge), of which the first bears AsH₂ and the second H. In the equation, * marks a group on the surface.", "series": [{"series": "elimination from an adsorbed fragment, as the reaction changes (crystal: Ge; face: (110); cover of the other sites: H; site: two bonded surface atoms)", "what_changes": "the reaction", "here": "AsH₂* + H* → AsH* + H₂(g), at two bonded surface atoms (Ge–AsH₂ and Ge–H)"}, {"series": "elimination from an adsorbed fragment, as the crystal changes (reaction: AsH₂* + H* → AsH* + H₂(g); face: (110); cover of the other sites: H; site: two bonded surface atoms)", "what_changes": "the crystal", "here": "Ge, at two bonded surface atoms (Ge–AsH₂ and Ge–H)"}, {"series": "elimination from an adsorbed fragment, as the face changes (reaction: AsH₂* + H* → AsH* + H₂(g); crystal: Ge; cover of the other sites: H)", "what_changes": "the face", "here": "(110), at two bonded surface atoms (Ge–AsH₂ and Ge–H)"}], "method": {"slab": "The slab has 5 atomic layers, and was built at the bulk's r²SCAN+rVV10 lattice constants. Its lowest layer is held, as is the underside's ending of H. The top's reconstruction and cover were chosen, and weren't tested against others. For this record DFT relaxed all but the 24 held atoms of the slab's 86 (Ge₆₀AsH₂₅), in a periodic cell of 12.00 by 11.31 Å at 90° (1.36 nm²) that is 27.5 Å high.", "dft": "Plane-wave PAW DFT in our DFT code, with a cutoff of 510 eV (around which the plane waves fade out), a 2×2 mesh of k-points shifted from Γ by 0.5 and 0.5 of a step, Gaussian smearing of 0.02 eV and a dipole correction. Each gas is one molecule in a box, at the same cutoff. Structures were converged on r²SCAN+rVV10's own forces, to 0.03 eV/Å unless a doubt says otherwise, by our optimiser, in which a learned potential only chooses the next point. Each energy is then a single point with a search for lower electronic states, magnetic ones included. The values in HSE06-D3(BJ), rev-vdW-DF2 and RPBE are such single points on r²SCAN+rVV10's structures, and not those methods' own minima or saddles. RPBE has no dispersion term, so can put a state that dispersion binds, as it does a large adsorbed molecule, far too high.", "search": "Paths were searched with the potential PET-MAD (PET-MAD-S 1.6, learned from r²SCAN without spin), with D3(BJ) added. From 4 choices of reacting atoms it relaxed 96 poses with the bonds half made, tried to climb from 6 of them to saddles, and drove the bonds from 10 other starts, and found 7 paths, repeats included. The choices were of these sorts: the group's H leaves with the other site's H; the group's H leaves with the other site's H, and its As atom bonds to that site. One of the lowest paths was then tried in DFT. Each saddle has a negative curvature in DFT, and was followed down on both sides. A lower path, or another reaction altogether, may exist.", "zero_point_terms": "They are harmonic, from the vibrations of 9 atoms at and around the reacting bonds, with all the others held. Each is for r²SCAN+rVV10's own states, and needn't suit a method whose value is between others."}, "known_errors": ["This sort of step hasn't been checked against measurements. Where 17 of our saddles' energies from the gas were set against experiments, mostly for small molecules on silicon and metals, r²SCAN+rVV10 was off by 0.38 eV on average (70% of their mean size), and too low in 16. On the same structures the error was 0.30 eV (55%) in rev-vdW-DF2, 0.28 eV (51%) in RPBE.", "In 94 random steps of this kind, a second search with two to four times the tries found a path more than 0.1 eV lower, or one with no barrier, in 6, where barriers averaged 1.0 eV. Six slower ones hadn't ended, and neither search can find a mechanism that wasn't among its routes.", "On our structures, mostly of non-metals, VASP's single points repeated 133 of r²SCAN+rVV10's barriers to 0.008 eV on average (1% of their mean size), and 159 reaction energies to 0.012 eV (1%). A finer k-mesh moved such values by under 0.01 eV on average (under 1%), and by 0.17 eV at most.", "Energies are electronic ones, extrapolated to no smearing, with no zero-point, thermal or entropy terms and no spin–orbit coupling. They hold for this slab and coverage, and the slab's size wasn't varied for this case."], "doubts": ["Some of these results are doubtful; see the notes after them."], "reacting_bonds": {"site_and_mechanism": "the group's H leaves with the other site's H", "bonds_to_form": ["H86–H83"], "bonds_to_break": ["As84–H86", "Ge4–H83"]}, "outcome": "One saddle was found on the path.", "values": [{"quantity": "barrier", "definition": "The energy of the saddle less that of the surface before the step.", "eV": {"r²SCAN+rVV10": 1.73, "HSE06-D3(BJ)": 1.81, "rev-vdW-DF2": 1.44, "RPBE": 1.5}, "agreement": "The slab's 3 methods with dispersion span 0.37 eV, or 21% of r²SCAN+rVV10's value.", "zero_point_term_to_add_eV": {"r²SCAN+rVV10": -0.09}}, {"quantity": "reverse barrier", "definition": "The energy of the saddle less that of the path's end.", "eV": {"r²SCAN+rVV10": 0.09, "HSE06-D3(BJ)": 0.11, "rev-vdW-DF2": -0.05, "RPBE": 0.08}, "agreement": "The slab's 3 methods with dispersion disagree on the sign, and span 0.16 eV.", "zero_point_term_to_add_eV": {"r²SCAN+rVV10": 0.04}}, {"quantity": "largest rise", "definition": "Each method's own largest rise from one state to a later one, between the reactants and the products, among the states that it calculated. In r²SCAN+rVV10 it's from the surface before the step to the saddle.", "eV": {"r²SCAN+rVV10": 1.73, "HSE06-D3(BJ)": 1.81, "rev-vdW-DF2": 1.55, "RPBE": 1.5}, "agreement": "The slab's 3 methods with dispersion span 0.26 eV, or 15% of r²SCAN+rVV10's value.", "zero_point_term_to_add_eV": {"r²SCAN+rVV10": -0.09}}, {"quantity": "reaction energy", "definition": "The energy of the products apart less that of the surface before the step. It's negative where the step releases energy. The surface after was relaxed from this path's end, and may not be in its lowest form.", "eV": {"r²SCAN+rVV10": 1.68, "HSE06-D3(BJ)": 1.78, "rev-vdW-DF2": 1.55, "RPBE": 1.4}, "agreement": "The slab's 3 methods with dispersion agree on the sign, and span 0.23 eV, or 14% of r²SCAN+rVV10's value. RPBE, without dispersion, has the same sign as r²SCAN+rVV10.", "zero_point_term_to_add_eV": {"r²SCAN+rVV10": -0.16}}, {"quantity": "reaction energy to the lowest product found", "definition": "The same equation's energy, to the lowest product of a separate search over sites and conformers, which a learned potential proposed and DFT relaxed. No path to that product was calculated. This case's series take this value. Its route or site, before it relaxed: the group's H leaves with the other site's H, and its As atom bonds to that site. In it Ge4 is bonded to Ge8, Ge7, Ge16 and As84; As84 is bonded to H86, Ge4 and Ge8.", "eV": {"r²SCAN+rVV10": 1.28, "HSE06-D3(BJ)": 1.39, "rev-vdW-DF2": 1.15, "RPBE": 1.03}, "agreement": "The slab's 3 methods with dispersion agree on the sign, and span 0.24 eV, or 19% of r²SCAN+rVV10's value. RPBE, without dispersion, has the same sign as r²SCAN+rVV10."}, {"quantity": "reaction energy before anything leaves", "definition": "The energy of the path's end less that of the surface before the step.", "eV": {"r²SCAN+rVV10": 1.64, "HSE06-D3(BJ)": 1.71, "rev-vdW-DF2": 1.49, "RPBE": 1.42}, "agreement": "The slab's 3 methods with dispersion agree on the sign, and span 0.22 eV, or 13% of r²SCAN+rVV10's value. RPBE, without dispersion, has the same sign as r²SCAN+rVV10.", "zero_point_term_to_add_eV": {"r²SCAN+rVV10": -0.13}}, {"quantity": "desorption energy of what leaves", "definition": "The energy of the products apart less that of the path's end. It includes the surface's relaxation afterwards, and no barrier to it was searched for.", "eV": {"r²SCAN+rVV10": 0.04, "HSE06-D3(BJ)": 0.07, "rev-vdW-DF2": 0.05, "RPBE": -0.03}, "agreement": "The slab's 3 methods with dispersion agree on the sign, and span 0.03 eV.", "zero_point_term_to_add_eV": {"r²SCAN+rVV10": -0.03}}], "rate_constants": {"about": "log₁₀ of rates in s⁻¹ over one saddle at one site, by harmonic transition-state theory. Each takes its method's energies, and r²SCAN+rVV10's quantum vibrations of the atoms that the zero-point terms cover, with those under 50 cm⁻¹ raised to that. The spread is that of the methods with dispersion. It isn't the whole error, since tunnelling, other paths, anharmonic motion and the other atoms' entropy are left out. None is given where a barrier is too low for the theory, or from a molecule that the method binds by under 3kT. They haven't been checked against measurements, and aren't rates of growth or etching.", "tables": [{"of": "From the surface before the step over the saddle.", "rates": [{"celsius": 300, "log10_per_second": {"r²SCAN+rVV10": -1.0, "HSE06-D3(BJ)": -1.8, "rev-vdW-DF2": 1.5, "RPBE": 1.0}, "spread_in_decades": 3.3}, {"celsius": 400, "log10_per_second": {"r²SCAN+rVV10": 1.2, "HSE06-D3(BJ)": 0.6, "rev-vdW-DF2": 3.4, "RPBE": 2.9}, "spread_in_decades": 2.8}, {"celsius": 500, "log10_per_second": {"r²SCAN+rVV10": 2.9, "HSE06-D3(BJ)": 2.3, "rev-vdW-DF2": 4.8, "RPBE": 4.4}, "spread_in_decades": 2.5}]}]}, "states": {"about": "All of these are r²SCAN+rVV10's, unless a key names another method. An atom's number is its place in the cell, and a bonded neighbour is any atom within about 1.3 times the sum of the covalent radii, which at a saddle can be a mere contact. Energies count from the surface before the step, with any arriving gas far away. An imaginary wavenumber is from DFT's curvature along a direction that the optimiser's model gave, so its size is a lower limit. Stiff vibrations are the harmonic ones above 1300 cm⁻¹, of the atoms around the reacting bonds alone. Bader's charges are left out where their basins were doubtful, and on a slab with covalent bonds between like atoms, where their signs can mislead. Löwdin's are on another scale, and are too positive by the electrons that their orbitals miss, as their mean shows. Atoms' moments are Hirshfeld's. A slab's gap and edges are those of the whole thin slab at its k-points, surface states and underside included, so they aren't the material's own. Those points omit Γ, so they can overstate even the slab's gap, and serve only to compare states. Where a molecule has no bound empty level, its LUMO is a state of its box. The dipole is the whole cell's, and is positive where its positive end is on top.", "in_order": [{"state": "the surface before the step", "is": "a minimum", "energy_eV": 0.0, "lengths_Å": {"H86–H83": 3.49, "As84–H86": 1.52, "Ge4–H83": 1.54}, "stiff_vibrations_per_cm": [2036, 2039, 2150, 2166], "bonded_neighbours_Å": {"Ge4": "H83 1.54, Ge16 2.43, Ge8 2.43, Ge7 2.43", "H83": "Ge4 1.54", "As84": "H85 1.52, H86 1.52, Ge8 2.46", "H86": "As84 1.52"}, "loewdin_charges_e": {"Ge4": 0.08, "H83": -0.03, "As84": 0.03, "H86": 0.03, "mean of all atoms": 0.03}, "gap_eV": {"r²SCAN+rVV10": 2.1, "HSE06-D3(BJ)": 2.46}, "band_edges_from_the_vacuum_eV": {"r²SCAN+rVV10": {"highest_filled": -4.96, "lowest_empty": -2.85}, "HSE06-D3(BJ)": {"highest_filled": -5.12, "lowest_empty": -2.67}}, "dipole_e_Å": 0.0}, {"state": "the path's start", "is": "a minimum", "energy_eV": 0.0, "lengths_Å": {"H86–H83": 3.52, "As84–H86": 1.52, "Ge4–H83": 1.54}}, {"state": "the saddle", "is": "a saddle", "energy_eV": 1.73, "lengths_Å": {"H86–H83": 0.78, "As84–H86": 2.41, "Ge4–H83": 2.36}, "angles_deg": {"As84–H86–H83": 140, "Ge4–H83–H86": 124}, "imaginary_wavenumber_per_cm": 263, "stiff_vibrations_per_cm": [2036, 2151, 3515], "bonded_neighbours_Å": {"Ge4": "Ge7 2.44, Ge16 2.44, Ge8 2.45", "H83": "H86 0.78", "As84": "H85 1.52, Ge8 2.39", "H86": "H83 0.78"}, "loewdin_charges_e": {"Ge4": 0.04, "H83": 0.02, "As84": -0.03, "H86": 0.02, "mean of all atoms": 0.03}, "moments_muB": {"cell": 0.0, "As84": -0.51, "Ge4": 0.33}, "gap_eV": {"r²SCAN+rVV10": 0.98, "HSE06-D3(BJ)": 1.3}, "dipole_e_Å": -0.12}, {"state": "the path's end", "is": "a minimum", "energy_eV": 1.64, "lengths_Å": {"H86–H83": 0.74, "As84–H86": 3.43, "Ge4–H83": 3.34}, "stiff_vibrations_per_cm": [2036, 2136, 4370], "bonded_neighbours_Å": {"Ge4": "Ge7 2.43, Ge16 2.43, Ge8 2.44", "H83": "H86 0.74", "As84": "H85 1.53, Ge8 2.42", "H86": "H83 0.74"}, "loewdin_charges_e": {"Ge4": 0.0, "H83": 0.03, "As84": 0.0, "H86": 0.04, "mean of all atoms": 0.03}, "moments_muB": {"cell": 0.0, "As84": -0.75, "Ge4": 0.51}, "gap_eV": {"r²SCAN+rVV10": 0.85, "HSE06-D3(BJ)": 1.17}, "dipole_e_Å": -0.07}, {"state": "the surface after the step", "is": "a minimum", "stiff_vibrations_per_cm": [2037, 2136], "bonded_neighbours_Å": {"Ge4": "Ge7 2.43, Ge16 2.43, Ge8 2.44", "As84": "H85 1.53, Ge8 2.42"}, "loewdin_charges_e": {"Ge4": 0.01, "As84": 0.0, "mean of all atoms": 0.03}, "moments_muB": {"cell": 0.0, "As84": -0.77, "Ge4": 0.52}, "gap_eV": {"r²SCAN+rVV10": 0.84, "HSE06-D3(BJ)": 1.16}, "band_edges_from_the_vacuum_eV": {"r²SCAN+rVV10": {"highest_filled": -4.95, "lowest_empty": -4.11}, "HSE06-D3(BJ)": {"highest_filled": -5.08, "lowest_empty": -3.92}}, "dipole_e_Å": -0.07}, {"state": "the leaving gas", "is": "a molecule of H₂", "lengths_Å": {"H86–H83": 0.74}, "stiff_vibrations_per_cm": [4430], "bonded_neighbours_Å": {"H83": "H86 0.74", "H86": "H83 0.74"}, "loewdin_charges_e": {"H83": 0.04, "H86": 0.04, "mean of all atoms": 0.04}, "homo_lumo_gap_eV": {"r²SCAN+rVV10": 10.91, "HSE06-D3(BJ)": 11.49}}]}, "structures": {"about": "Positions in Å of the reacting groups and the atoms that hold them, with the vacuum along +z. The slab is periodic in its plane, so two bonded atoms may be printed a cell apart. The minima and saddles are r²SCAN+rVV10's.", "the path's start": "Ge4 2.00 4.24 15.18; Ge7 0.01 5.63 15.19; Ge8 3.99 5.63 15.22; Ge16 2.00 2.81 13.21; H83 2.00 3.35 16.44; As84 4.03 6.85 17.35; H85 2.51 6.78 17.48; H86 4.19 5.54 18.10", "the saddle": "Ge4 2.05 4.26 15.21; Ge7 0.04 5.63 15.20; Ge8 4.06 5.66 15.26; Ge16 1.99 2.83 13.22; H83 2.49 4.26 17.52; As84 4.19 6.78 17.37; H85 2.78 7.34 17.21; H86 2.91 4.80 17.88", "the path's end": "Ge4 2.00 4.22 15.22; Ge7 0.01 5.63 15.20; Ge8 3.98 5.64 15.26; Ge16 2.00 2.83 13.22; H83 3.38 3.33 18.13; As84 4.06 6.99 17.26; H85 2.57 6.75 17.50; H86 3.79 3.81 18.52"}, "notes_on_the_results": {"doubts": ["On this path the group's As atom doesn't bond to the site that has lost its H. So the path's reaction energy, and any reverse barrier, are those of a form that lies well above the lowest product."]}, "run_times": ["relaxations with the learned potential PET-MAD and D3(BJ) (86 atoms): 62 s on 8 vCPUs (Intel Xeon).", "search for the step's paths with the learned potential PET-MAD and D3(BJ) (86 atoms): 2,980 s on 16 vCPUs (Intel Xeon).", "r²SCAN+rVV10 relaxation in our DFT code, with the learned potential PET-MAD choosing the steps, 4 runs (84 to 86 atoms): 199 to 585 s each on 16 vCPUs (AMD EPYC, Intel Xeon).", "r²SCAN+rVV10 single point in our DFT code, with a search for lower electronic states, 8 runs (84 to 86 atoms): 246 to 573 s each on 16 vCPUs (AMD EPYC, AMD EPYC 9755, Intel Xeon).", "r²SCAN+rVV10 search for saddles and their ends in our DFT code, with the learned potential PET-MAD choosing the steps (86 atoms): 4,208 s on 16 vCPUs (Intel Xeon).", "r²SCAN+rVV10 relaxation of a molecule in our DFT code, with the learned potential PET-MAD choosing the steps (2 atoms): 17 s on 8 vCPUs (Intel Xeon).", "r²SCAN+rVV10 single point of a molecule in our DFT code, with a search for lower electronic states (2 atoms): 24 s on 8 vCPUs (AMD EPYC 9755).", "rev-vdW-DF2 single point of a molecule in our DFT code, with a search for lower electronic states (2 atoms): 15 s on 8 vCPUs (Intel Xeon).", "RPBE single point of a molecule in our DFT code, with a search for lower electronic states (2 atoms): 6 s on 8 vCPUs (AMD EPYC).", "HSE06-D3(BJ) single point of a molecule in our DFT code, with a search for lower electronic states (2 atoms): 10 s on 8 vCPUs (AMD EPYC).", "rev-vdW-DF2 single point in our DFT code, with a search for lower electronic states, 2 runs (84 to 86 atoms): 104 to 180 s each on 16 vCPUs (AMD EPYC, Intel Xeon).", "RPBE single point in our DFT code, with a search for lower electronic states, 2 runs (84 to 86 atoms): 147 to 193 s each on 16 vCPUs (Intel Xeon).", "HSE06-D3(BJ) single point in our DFT code, with a search for lower electronic states, 2 runs (84 to 86 atoms): 24 to 25 s each on one H100.", "rev-vdW-DF2 single points on 3 structures in our DFT code, with a search for lower electronic states (86 atoms): 708 s on 16 vCPUs (AMD EPYC).", "RPBE single points on 3 structures in our DFT code, with a search for lower electronic states (86 atoms): 423 s on 16 vCPUs (AMD EPYC).", "HSE06-D3(BJ) single points on 3 structures in our DFT code, with a search for lower electronic states (86 atoms): 75 s on one H100.", "r²SCAN+rVV10 force constants by finite differences in our DFT code, 4 runs (84 to 86 atoms): 2,384 to 5,320 s each on 16 vCPUs (AMD EPYC, Intel Xeon, Intel Xeon Platinum 8488C).", "r²SCAN+rVV10 force constants by finite differences in our DFT code (2 atoms): 33 s on 8 vCPUs (Intel Xeon).", "search for the lowest product with the learned potential PET-MAD and D3(BJ) (86 atoms): 196 s on 16 vCPUs (Intel Xeon).", "ωB97M-V single point in our DFT code, with a search for lower electronic states (84 atoms): 64 s on one H100."]}